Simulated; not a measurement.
{"formula": "Ru2Si3", "space_group": "Pbcn", "property": "point defect", "of": {"defect": "Ru vacancy", "site": ["Ru", "4c", 0, 0.0399, 0.25]}, "method": {"name": "r²SCAN supercell at one k-point, searched from several starting structures in PBEsol, corrected for its size, and set against HSE06's band edges, with the energies of the states that are stable or nearly so from a larger supercell of 160 atoms", "program": "VASP 6.6.1, with our DFT code for the band edges and the permittivity, and pydefect 0.10.1 for the correction", "known_error": "This sort of defect wasn't checked systematically, but donors' levels deeper than 0.1 eV were 0.4 eV from measured ones on average, and anion vacancies' 0.6 eV; formation energies were 0.5 eV off for Schottky and Frenkel pairs, nearly all in halides, and a like calculation of neutral oxygen vacancies was 0.8 eV off; those tests had no larger supercell."}, "notes": ["An element's sites are numbered in the order in which the structure lists them.", "The remaining notes are on the crystal's structure and ground state.", "In an intermetallic compound, boride, carbide or silicide of a transition metal, the gap in r²SCAN can be too wide as well as too narrow."], "caution": "The crystal's structure or ground state is in some doubt; see the notes after the results.", "structure": {"cell": {"a": 11.084, "b": 8.946, "c": 5.536}, "sites": [["Ru", "4c", 0, 0.0399, 0.25], ["Ru", "4c", 0, 0.5761, 0.25], ["Ru", "8d", 0.2456, 0.1877, 0.2372], ["Si", "8d", 0.0739, 0.2062, 0.9428], ["Si", "8d", 0.1328, 0.3972, 0.3964], ["Si", "8d", 0.1792, 0.0631, 0.5869]], "relaxed_in": "r²SCAN", "starting_structure": "a calculated one from the Materials Project"}, "values": {"host_band_gap_eV": 1.09, "stable_charges": [2, 0, -2], "further_charges_may_be_stable": true, "transition_levels": [{"charges": "+2/0", "above_valence_band_eV": 0.61, "below_conduction_band_eV": 0.48}, {"charges": "0/-2", "above_valence_band_eV": 0.62, "below_conduction_band_eV": 0.47}], "formation_energy_with_fermi_level_at_valence_band_top_eV": {"+2": 1.1, "0": 2.31, "-2": 3.55}, "formation_energy_with_fermi_level_in_mid_gap_eV": 2.19, "growth_for_these_energies": {"favours_the_defect": "most", "chemical_potentials_from_elements_at_0_K_eV": {"Ru": -1.14}, "in_equilibrium_with": ["solid RuSi₂ from the Materials Project"]}, "opposite_growth": {"chemical_potentials_from_elements_at_0_K_eV": {"Ru": -0.84}, "in_equilibrium_with": ["solid RuSi from the Materials Project"], "adds_to_formation_energy_eV": 0.3}}, "ground_state": {"method": "r²SCAN", "program": "our DFT code", "energy_above_hull_meV_per_atom": 0, "magnetic_order": "none"}, "notes_on_the_results": {"notes": ["Charges from +2 to −2 were calculated, in a supercell of 80 atoms whose images lie 10.5 Å apart. There, at one mean-value k-point, away from Γ, VASP relaxed 56 defect structures with PBEsol, and then, with r²SCAN, the best at each charge that the defect held. A relaxation stops, often at its first step in the second functional, once it is predicted to gain under 4 meV more in the first or 8 meV in the second, and that gain is counted. One that runs out of steps may have up to 50 meV left. The size correction (after Kumagai and Oba) uses a static permittivity of 45 to 81 by axis. Each of three sites of Ru had its own search through the charges. The numbers here are for the site Ru1, on which the defect costs least in r²SCAN, to within 0.1 eV, in mid-gap.", "Aligned by the mean electrostatic potential, HSE06's valence-band top lies 0.25 eV below r²SCAN's, and its conduction-band bottom 0.15 eV above r²SCAN's, whose gap is 0.69 eV with the supercell's settings. Unless it is said below, a deep level stays put while those edges move, so its depth changes by that edge's shift.", "With r²SCAN, VASP also relaxed the states that are stable or nearly so in a larger supercell, of 160 atoms whose images lie 14.2 Å apart, and corrected them likewise. That changed their energies by −0.11 eV at +2, −0.07 eV at 0 and 0.00 eV at −2. The results include those changes, while the structures and any other state's energy are the first cell's. Counting from the valence-band top, the first cell alone gave (+2/−2) unsettled at 0.59 eV. A still larger cell might move the formation energy by up to as much again, either way.", "The level (+2/0) is where those two charges cross, but the charge +1 may be stable between them, since its electron might trap itself in so polar a crystal, and no distortion that would trap it was calculated. The charge of 0 may not be stable at all, since the state at a charge of +1 may lie lower. The level (0/−2) is where those two charges cross, but the charge −1 may be stable between them, since its hole might trap itself in so polar a crystal, and no distortion that would trap it was calculated. The charge of 0 may not be stable at all, since the state at a charge of −1 may lie lower.", "At a charge of 0, its 8 nearest Si (at first 2.37 to 2.73 Å away) move by up to 0.3 Å inwards, and its 2 nearest Ru (at first 2.86 Å away) move about 0.05 Å inwards. At a charge of +2, its 8 nearest Si (at first 2.37 to 2.73 Å away) move by up to 0.3 Å outwards and 0.1 Å inwards, and its 2 nearest Ru (at first 2.86 Å away) move about 0.1 Å inwards. At a charge of −2, its 8 nearest Si (at first 2.37 to 2.73 Å away) move by up to 0.3 Å inwards, and its 2 nearest Ru (at first 2.86 Å away) move about 0.05 Å inwards.", "The levels on the other sites are only for information, and are from r²SCAN's energies in the first supercell, counted from HSE06's valence-band top. On Ru2 it costs 0.28 eV more in mid-gap, and has (+2/0) unsettled at 0.22 eV; (0/−2) unsettled at 0.51 eV. On Ru3 it costs 0.83 eV more in mid-gap, and has (+2/0) unsettled at 0.49 eV; (0/−2) unsettled at 0.70 eV; (−2/−4) at 0.93 eV. So a lower state on another site may have been missed.", "These further numbers aren't settled. States at a charge of +1 and −1 aren't counted, since a carrier might trap itself more deeply. If they are counted, then by r²SCAN's own states, at +2, +1, 0, −1 and −2, the metastable (−1/−2) lies 0.50 eV below the conduction-band bottom, and the metastable (+2/+1) lies 0.37 eV below the conduction-band bottom.", "The remaining notes are on the crystal's structure and ground state.", "Learned potentials relaxed some other structures of this formula and put them higher, and DFT didn't calculate them, so one may still be lower."]}, "run_times": {"this_property": ["Our DFT code, r²SCAN single point (40 atoms, 16 k-points): 28 s on 4 vCPUs (AMD EPYC).", "Our DFT code, HSE06 single point with band energies (40 atoms, 45 k-points, bands at 4 k-points): 5.8 min on 32 vCPUs (AMD EPYC).", "Our DFT code, r²SCAN single point with band energies (40 atoms, 32 k-points, bands at 4 k-points): 14 s on 16 vCPUs (AMD EPYC).", "Our DFT code, r²SCAN DFPT Γ-point phonons, permittivity and Born charges with their ground state (40 atoms, 90 k-points, further k-points of its own for the field's response): 9.1 min on 16 vCPUs (AMD EPYC).", "pydefect, finite-size charge corrections, 64 runs: 2 to 3 s each on 4 vCPUs, summing to 2.6 min.", "Its runs, timed or not, include those on the perfect crystal, and any on an element, but not those behind its hull of competing phases."]}}